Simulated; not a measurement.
{"formula": "Sr2Pt3ZnSi4", "space_group": "P-4m2", "property": "Bader charges", "method": {"name": "r²SCAN, with Bader's analysis of the density", "program": "our DFT code", "known_error": "In our tests on over 100 crystals, our DFT code's and VASP's mean charges of an element differed by 0.01 e in the median, and by about 0.3 e at most, in perchlorates, where our DFT code's match a calculation with all the electrons."}, "notes": ["Sites are numbered by element in the order of the structure's list, and are given only where an element's atoms differ by 0.05 e or more.", "A Bader charge is not an oxidation state: in a salt it's usually smaller, and in an alloy it also counts how the atoms share the space.", "Our own script averages the atoms' charges, and gives any maximum of the density on a bond between two like atoms of a non-metal or metalloid to those atoms.", "Electrons between the atoms, as in an electride, count as an atom's unless the density has a maximum there.", "The values leave out spin–orbit coupling."], "structure": {"cell": {"a": 4.281, "c": 10.04}, "sites": [["Sr", "2g", 0, 0.5, 0.251], ["Pt", "1a", 0, 0, 0], ["Pt", "2g", 0, 0.5, 0.6188], ["Zn", "1b", 0.5, 0.5, 0], ["Si", "1c", 0.5, 0.5, 0.5], ["Si", "1d", 0, 0, 0.5], ["Si", "2g", 0, 0.5, 0.8655]], "relaxed_in": "r²SCAN", "starting_structure": "a calculated one from the Alexandria database"}, "values": {"mean_charges_e": {"Sr": 1.38, "Pt": -1.67, "Zn": 0.16, "Si": 0.52}, "charges_of_unlike_sites_e": {"Pt1": -1.3, "Pt2": -1.85, "Si1": 0.93, "Si2": 0.89, "Si3": 0.13}, "mean_basin_volumes_Å3": {"Sr": 16.9, "Pt": 25.3, "Zn": 14.9, "Si": 14.8}}, "ground_state": {"method": "r²SCAN", "program": "our DFT code", "energy_above_hull_meV_per_atom": 9, "magnetic_order": "none"}, "run_times": {"this_property": ["Our DFT code, r²SCAN single point with Bader charges (10 atoms, 486 k-points): 33 s on 4 vCPUs (AMD EPYC)."]}}